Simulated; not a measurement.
{"formula": "PbZrO3", "space_group": "Cm", "property": "relaxed structure and formation energy", "method": {"name": "r²SCAN", "program": "dft", "known_error": "On oxides and halides in our tests, it missed measured formation enthalpies by 0.07 eV per atom and volumes by 1% on average. Its competing phases and elements may have used any of our builds. Put on one zero, their energies agreed within 0.13 meV per atom in nine of ten, but about one magnetic run in fifty ended in another state."}, "notes": ["A learned potential took the relaxation's first steps, and DFT finished it. No distortion of lower symmetry was looked for, except any that an order of spins or orbitals brings, so the crystal may be unstable against one.", "The values with spin–orbit coupling rest on a further run, with no atom moved. All the others leave it out. In our tests on four compounds of Pb, formation energies lay 0.12 eV per atom below measured enthalpies on average without the coupling, and 0.03 below with it.", "The hull is built from a list of measured and predicted phases of these elements, in the same method. Most of those were relaxed by a learned potential and then loosely by DFT, which in a few left the potential's cell as it was.", "In our tests the cohesive energies of 22 transition metals missed by 0.4 eV per atom on average, and a compound carries its elements' errors in proportion.", "Without spin–orbit coupling, which lowers free atoms of Tl, Pb, Bi and Po, the cohesive energy is too high.", "A label such as Pb1 counts that element's sites, in the structure's order.", "The formation energy is relative to fcc Pb, ω-Zr (lower in r²SCAN than its usual form) and O₂ molecules.", "The gap in r²SCAN is typically 20 to 30% too narrow, by our tests.", "With spin–orbit coupling a gap in r²SCAN is usually too narrow, so it needn't be nearer the real one than the gap without."], "values": {"formation_energy_eV_per_atom": -2.707, "energy_above_hull_meV_per_atom": 38, "cohesive_energy_eV_per_atom": 6.11, "band_gap_eV": 3.08, "gap_is_direct": true, "least_direct_gap_eV": 3.08, "density_g_per_cm3": 7.89, "volume_Å3_per_atom": 14.58, "magnetic_order": "none", "formation_energy_with_spin_orbit_eV_per_atom": -2.645, "band_gap_with_spin_orbit_eV": 2.82, "least_direct_gap_with_spin_orbit_eV": 2.82, "dimensions_of_bonding": 3, "is_polar": true, "nearest_neighbours_Å": {"Zr–O": 2.02, "Pb–O": 2.33}, "neighbours": {"Pb1": "7 O at 2.33 to 2.98 Å [5 more O at 3.34 to 3.44 Å]", "Pb2": "5 O (2 at 2.44, 1 at 2.48 and 2 at 2.81 Å) [6 more O at 3.17 to 3.26 Å]", "Zr": "6 O at 2.02 to 2.22 Å [ZrO₆ octahedron, angles 80 to 101°]", "O1, O2, O3 and O4": "2 Zr at 2.02 to 2.22 Å and 2 Pb (1 at 2.33 to 2.49 and 1 at 2.67 to 2.98 Å)"}, "shortest_distances_of_other_pairs_Å": {"Pb–Zr": 3.36}, "lowest_mixture_of_other_formulas": [{"formula": "ZrO2", "space_group": "P2_1/c", "share_of_atoms": 0.6, "formation_energy_eV_per_atom": -3.742, "structure_is_from": "the Materials Project"}, {"formula": "PbO", "space_group": "P4/nmm", "share_of_atoms": 0.4, "formation_energy_eV_per_atom": -1.248, "structure_is_from": "the Materials Project"}], "energy_above_that_mixture_meV_per_atom": 38}, "measured": ["Measured on PbZrO3 (Pbam): density 8.3 g/cm³.", "Measured on ZrPbO3 (Pbam): volume 14.27 Å³/atom (100 K, diffraction).", "Measured on ZrPbO3 (Pbam): volume 14.25 Å³/atom (300 K, diffraction)."], "structure": {"cell": {"a": 8.392, "b": 8.266, "c": 4.203, "beta": 90.61}, "sites": [["Pb", "2a", 0, 0, 0], ["Pb", "2a", 0.4842, 0, 0.9489], ["Zr", "4b", 0.2134, 0.2504, 0.521], ["O", "2a", 0.1611, 0, 0.5524], ["O", "2a", 0.713, 0, 0.5792], ["O", "4b", 0.1873, 0.233, 0.0392], ["O", "4b", 0.4516, 0.2192, 0.5635]], "relaxed_in": "r²SCAN", "before_relaxation": {"source": "a calculated one from the Alexandria database", "space_group": "Cm", "cell": {"a": 8.503, "b": 8.356, "c": 4.253, "beta": 90.86}, "sites": [["Pb", "2a", 0, 0, 0], ["Pb", "2a", 0.4879, 0, 0.9518], ["Zr", "4b", 0.2141, 0.2499, 0.5229], ["O", "2a", 0.1597, 0, 0.5529], ["O", "2a", 0.7152, 0, 0.5804], ["O", "4b", 0.1868, 0.2348, 0.0411], ["O", "4b", 0.4513, 0.218, 0.5638]]}}, "notes_on_the_results": {"notes": ["Through its 7 O, Pb1 shares faces with 2 Zr, edges with 2 Pb and 4 Zr, and corners with 3 Pb. Through its 5 O, Pb2 shares faces with 2 Zr, edges with 2 Pb, and corners with 1 Pb (Pb–O–Pb 105°) and 4 Zr. Through its 6 O, Zr shares faces with 2 Pb, edges with 2 Pb, and corners with 2 Pb and 6 Zr (Zr–O–Zr 155 to 166°).", "Another structure of this formula, a measured one (COD 2003071) in space group Pbam, lies 4 meV per atom below the crystal, which counts as a tie, and has nearly the same volume.", "No moments survive from a start with parallel spins.", "The band gap is direct, at the zone-boundary point k = (1, 0, 0). Here k is in the reciprocal axes of the conventional cell."]}, "run_times": {"relaxation_and_ground_state": ["The learned potential PET-MAD, first guess at the structure, which DFT may not use (10 atoms): 14 s on 4 vCPUs (AMD EPYC).", "r²SCAN single point, 3 runs (10 atoms): from 6 s (48 k-points) to 18 s (250 k-points) on 4 vCPUs (AMD EPYC), summing to 36 s.", "r²SCAN relaxation (10 atoms, 64 k-points, 5 steps): 15 s on 4 vCPUs (AMD EPYC).", "r²SCAN single point with band energies, 2 runs (10 atoms, 64 k-points): 11 s (bands at 18 k-points) and 23 s (bands at 137 k-points) on 4 vCPUs (AMD EPYC).", "r²SCAN+SOC single point with band energies, 2 runs (10 atoms, 48 k-points): 7 s (bands at 9 k-points) and 14 s (with a search for the band edges over many further k-points) on 16 vCPUs (AMD EPYC).", "Together these used 12 vCPU-minutes."]}}